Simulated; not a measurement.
{"formula": "Cr3Ir", "space_group": "Pm-3n", "property": "relaxed structure and ground state", "method": {"name": "r²SCAN", "program": "dft", "spin_orbit_shift_from": {"band gap": "r²SCAN+SOC", "formation energy": "r²SCAN+SOC"}, "in_general": "The crystal is relaxed with density functional theory in a plane-wave PAW code, using r²SCAN, a meta-GGA functional, with spin. DFT starts from a learned potential's guess (PET-MAD or PET-OMat) where that lies near the starting structure, and from the starting structure too where the guess goes far. A few collinear magnetic orders are tried wherever a moment survives, and the relaxation keeps the starting symmetry unless such an order lowers it. All this is at 0 K, for perfectly ordered crystals, without zero-point energy, spin–orbit coupling, a Hubbard U or long-range dispersion forces.", "caveats": ["In our tests r²SCAN made most magnetic metals' net moments too large, a few by over half. A weak moment can be several times too large, and even a large one may not be real.", "r²SCAN puts the magnetic metals Cr, Fe and Co too low in energy beside many of their compounds, so one that has been made can seem unstable, most of all where that element is among its competing phases. In our tests, the formation energies of CoSb, Co₂P, Zr₂Co, HfCo₂, FeGe, FeSi and Cr₃Si lay about 0.1 to 0.2 eV per atom above measured ones, but those of Pt's alloys with Cr or Fe (CrPt₃, FePt, FePt₃ and Fe₃Pt) lay about as far below."]}, "notes": ["r²SCAN puts the magnetic metals Cr, Fe and Co too low in energy beside many of their compounds, so one that has been made can seem unstable, most of all where that element is among its competing phases. In our tests, the formation energies of CoSb, Co₂P, Zr₂Co, HfCo₂, FeGe, FeSi and Cr₃Si lay about 0.1 to 0.2 eV per atom above measured ones, but those of Pt's alloys with Cr or Fe (CrPt₃, FePt, FePt₃ and Fe₃Pt) lay about as far below.", "In our tests r²SCAN made most magnetic metals' net moments too large, a few by over half. A weak moment can be several times too large, and even a large one may not be real."], "structure": {"cell": {"a": 4.716}, "sites": [["Cr", "6c", 0.25, 0, 0.5], ["Ir", "2a", 0, 0, 0]], "relaxed_in": "r²SCAN", "starting_structure": "a measured one from the Crystallography Open Database", "before_relaxation": {"space_group": "Pm-3n", "cell": {"a": 4.685}, "sites": [["Cr", "6c", 0.25, 0, 0.5], ["Ir", "2a", 0, 0, 0]]}}, "values": {"volume_Å3_per_atom": 13.11, "density_g_per_cm3": 11.03, "formation_energy_eV_per_atom": -0.036, "cohesive_energy_eV_per_atom": 4.43, "band_gap_eV": 0.0, "formation_energy_with_spin_orbit_eV_per_atom": -0.044, "band_gap_with_spin_orbit_eV": 0.0, "magnetic_order": "antiferromagnetic", "net_spin_moment_μB_per_formula_unit": 0.0, "largest_atomic_spin_moment_μB": 2.04}, "measured": ["Measured at an unlisted temperature: a = 4.685 Å (Flükiger et al., Journal of Physics and Chemistry of Solids 32, 459, 1971; COD 1524369). The relaxed volume is 2.0% larger."], "notes_on_the_results": {"notes": ["Relaxed Cr₃Ir: space group Pm-3n, 8 atoms in the primitive cell, 13.11 Å³ per atom, 11.03 g/cm³", "Neighbours: Cr has 10 Cr (2 at 2.36 and 8 at 2.89 Å) and 4 Ir at 2.64 Å. Ir has 12 Cr at 2.64 Å [icosahedron].", "Formation energy: −0.036 eV per atom, from antiferromagnetic bcc Cr (space group Im-3m) and fcc Ir (space group Fm-3m).", "Magnetism: antiferromagnetic, with no net moment. Spins are opposed in all of the Cr–Cr pairs at 2.36 Å and in half at 2.89 Å. The spins form alternating (111) layers, 1.4 Å apart. The moments within atomic spheres, whose radii are about 0.4 of each atom's shortest bond and so grow with it, are Cr ±2.04 μB.", "This is the lowest state found from 32 collinear starts. On one structure close to the final one, rougher runs with fewer k-points give the states these energies in meV per Cr, by the share of Cr–Cr pairs that are opposed: this order (all at 2.36 Å and half at 2.89 Å), −251; 2/3 at 2.36 Å and 1/3 at 2.89 Å, −192; half at 2.36 Å and half at 2.89 Å, −142; none at 2.36 Å and 2/3 at 2.89 Å (1.4 μB on Cr), −50; parallel (0.9 μB on Cr), 0. With each relaxed and with the full k-points, this state lies 231 meV per Cr below parallel spins.", "This order strains the crystal by up to 1.2%, which is averaged out in the structure above.", "Band gap (r²SCAN): none, so it is a metal. The density of states at the Fermi level, averaged over about 0.1 eV, is 0.94 per eV per atom.", "In r²SCAN it is a metal with spin–orbit coupling and without it. The coupling lowers the density of states at the Fermi level by 0.02 per eV per atom, to 0.92.", "Spin moments in μB with the coupling (and without it, on the same k-mesh), given without their signs, and started from the ground state's own along c: Cr 2.04 (2.03). Orbital moments aren't counted.", "In r²SCAN the coupling lowers the formation energy by 0.008 eV per atom, to −0.044."]}, "run_times": {"this_calculation": ["r²SCAN single point, 33 runs (8 atoms): from 5 s to 67 s (both of those: 500 k-points, spin-polarised, light settings) on 4 vCPUs, summing to 11 min.", "r²SCAN single point, 7 runs (spin-polarised): from 8 s (16 atoms, 6×6×6 k-mesh, light settings) to 30 s (16 atoms, 250 k-points, light settings) on 16 vCPUs, summing to 99 s.", "r²SCAN relaxation, 7 runs (spin-polarised): from 5 s (8 atoms, 500 k-points, 5 steps) to 55 s (16 atoms, 6×6×6 k-mesh, 9 steps) on 16 vCPUs (AMD EPYC), summing to 2.7 min.", "r²SCAN single point with band energies (8 atoms, 864 k-points, bands at 213 k-points, spin-polarised): 16 s on 16 vCPUs (AMD EPYC).", "r²SCAN single point with density of states (8 atoms, 6×6×6 k-mesh, 12×12×12 k-mesh for the density of states, spin-polarised): 8 s on 16 vCPUs (AMD EPYC).", "r²SCAN+SOC single point with density of states (8 atoms, 6×6×6 k-mesh, 12×12×12 k-mesh for the density of states): 8.1 min on 16 vCPUs (Intel Xeon).", "Together these used 4.2 vCPU-hours."]}}